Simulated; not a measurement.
{"formula": "ZnTe", "space_group": "F-43m", "property": "a first look at the phonon spectrum and its stability", "method": {"name": "harmonic phonons in a learned potential, starting from the crystal as relaxed in r²SCAN+rVV10", "program": "the learned potential PET-OMat", "settings": {"potential": "PET-OMat"}, "run_in": "PET-OMat", "by_quantity": ["standard entropy: PET-OMat, harmonic, on a structure that the potential relaxed and DFT didn't, at 298 K", "heat capacity: PET-OMat, harmonic, at constant volume, on a structure that the potential relaxed and DFT didn't, at 298 K", "highest phonon at Γ without LO–TO splitting: PET-OMat, harmonic, on a structure that the potential relaxed and DFT didn't"], "in_general": "The potential, and not DFT, relaxes the crystal. Force constants come from moving each atom in a supercell. A potential has no electric fields or spins, so the LO–TO splitting is missing. In PET-MAD, 14 of 217 non-magnetic crystals known at room temperature have imaginary modes, and nine in ten of the stable ones' entropies lie within 8% of measured ones (CRC Handbook; Robie and Hemingway, 1995). The potential gives the forces, and no DFT is run. Our own scripts relax the crystal, and find the force constants and frequencies at the calculated wavevectors. phonopy interpolates, and the scripts sum over its modes."}, "notes": ["Dispersion: every mode's frequency in cm⁻¹ along three lines from Γ, in the reciprocal axes of the conventional cell, up to the wave that doubles the primitive cell. A point with * is interpolated."], "values": {"has_no_imaginary_phonon_by_a_learned_potential": true, "lowest_optical_phonon_at_Γ_(negative_if_imaginary)_by_a_learned_potential_in_cm⁻¹": 167, "highest_phonon_at_Γ_without_the_LO_shift_by_a_learned_potential_in_cm⁻¹": 167, "lowest_phonon_among_the_waves_that_double_the_cell_(negative_if_imaginary)_by_a_learned_potential_in_cm⁻¹": 34, "most_imaginary_phonon_(negative_or_0_if_there_is_none)_by_a_learned_potential_in_cm⁻¹": 0, "top_of_the_phonon_spectrum_by_a_learned_potential_in_cm⁻¹": 189, "mean_phonon_frequency_by_a_learned_potential_in_cm⁻¹": 117, "ratio_of_the_lowest_phonon_gap's_upper_edge_to_its_lower_(1_if_there_is_no_gap)_by_a_learned_potential": 1.19, "zero-point_energy_by_a_learned_potential_in_meV_per_atom": 21.7, "vibrational_entropy_at_298_K_by_a_learned_potential_in_J/(K·mol_of_atoms)": 43.3, "harmonic_heat_capacity_at_298_K_by_a_learned_potential_in_J/(K·mol_of_atoms)": 24.2}, "structure": {"cell": {"a": 6.082}, "sites": [["Zn", "4a", 0, 0, 0], ["Te", "4c", 0.25, 0.25, 0.25]], "relaxed_in": "r²SCAN+rVV10", "starting_structure": "a measured one from the Crystallography Open Database"}, "notes_on_the_results": {"notes": ["Harmonic phonons in the learned potential PET-OMat, which learned PBE, from moving each atom in a supercell at least 21 Å across. The potential itself relaxed the crystal, to 29.51 Å³ per atom, and every value here is for that structure, which DFT didn't relax. The potential has no electric fields, so a polar insulator's LO–TO splitting is missing, and the top of its spectrum may be too low.", "Stability: no mode is imaginary at the wavevectors that were calculated, and the interpolation finds none between them, though it can miss a weak instability to a uniform strain.", "At Γ the optical modes are at 167 (×3) cm⁻¹. The whole spectrum's top is 189 cm⁻¹.", "On the zone's boundary, where a wave doubles the cell, the lowest mode at each point is 34 cm⁻¹ at L and 46 cm⁻¹ at X. The softest has 62% of its kinetic energy on Te and 38% on Zn, and moves the atoms mostly across the wavevector. Zn moves furthest.", "Branches, with each element's share of their kinetic energy: 3 from 0 to 129 cm⁻¹ (65% Te, 35% Zn); 3 from 155 to 189 cm⁻¹ (65% Zn, 35% Te). The gap between them is 26 cm⁻¹ wide, and the frequency of its upper edge is 1.19 times that of its lower edge.", "The mean frequency is 117 cm⁻¹. By element it is 128 for Zn and 105 for Te. At 298 K the root-mean-square displacement along one axis is 0.138 Å for Zn and 0.118 Å for Te.", "The zero-point energy is 21.7 meV per atom, and the vibrational free energy, with it, is −54 meV per atom at 298 K, −220 at 600 K and −499 at 1000 K. At 298 K the entropy is 43.3 and the heat capacity at constant volume 24.2 J/(K·mol of atoms), which is 97% of 3R. These leave out anharmonicity, thermal expansion and any part of the electrons or spins.", "Along (ζ, 0, 0), ζ = 0: 0 (×3), 167 (×3); ζ = 1/4*: 30 (×2), 41, 166 (×2), 181; ζ = 1/2: 42 (×2), 82, 161 (×2), 188; ζ = 3/4*: 46 (×2), 115, 160 (×2), 178; ζ = 1: 46 (×2), 129, 160 (×2), 171.", "Along (ζ, ζ, 0), ζ = 0: as above; ζ = 1/4: 26, 39, 62, 164, 164, 189; ζ = 1/2: 42, 65, 102, 159, 161, 175; ζ = 3/4: 47, 68, 121, 158, 160, 169; ζ = 1: 46 (×2), 129, 160 (×2), 171.", "Along (ζ, ζ, ζ), ζ = 0: as above; ζ = 1/8*: 21 (×2), 42, 166 (×2), 179; ζ = 1/4*: 31 (×2), 80, 165 (×2), 185; ζ = 3/8*: 33 (×2), 113, 164 (×2), 171; ζ = 1/2: 34 (×2), 127, 164 (×2), 165."]}, "run_times": {"this_calculation": ["The learned potential PET-OMat, relaxation, and finite-displacement phonons in a supercell (256 atoms, 12 displacements): 12 s on 4 vCPUs (AMD EPYC).", "phonopy, phonon spectrum and thermal properties from given force constants (2 atoms): 2 s on 4 vCPUs (AMD EPYC).", "phonopy, phonon dispersion from given force constants (2 atoms): 2 s on 4 vCPUs (AMD EPYC).", "Together these used 64 vCPU-seconds."]}}